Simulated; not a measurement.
{"formula": "Sc4W2Al3C3", "space_group": "C2/c", "property": "electric field gradients and quadrupole couplings", "method": {"name": "r²SCAN", "program": "dft", "known_error": "In our tests on 74 crystals, 83 quadrupole couplings of various elements lay typically 10% from the measured ones, and within 25% four times in five, though small ones can be far off."}, "notes": ["The gradients are for atoms at rest. Vzz is the tensor's principal value of largest size. A coupling is the size of eQVzz/h, for the isotope's tabulated quadrupole moment Q (Stone, IAEA, INDC(NDS)-0833, 2021). A site's number counts its element's sites in the structure's order.", "Spin–orbit coupling is left out, which can move the gradients at and beside W. In our tests it moved some heavy elements' by next to nothing, and Bi's in Bi₂Se₃ by over half.", "We haven't compared a gradient at W with measurement, so the known error doesn't cover it."], "caution": "Some of these results are doubtful; see the notes after them.", "structure": {"cell": {"a": 9.615, "b": 5.597, "c": 14.164, "beta": 103.53}, "sites": [["Sc", "8f", 0.1144, 0.0728, 0.0926], ["Sc", "8f", 0.2134, 0.0898, 0.4072], ["W", "8f", 0.0623, 0.4123, 0.9252], ["Al", "4e", 0, 0.8592, 0.25], ["Al", "8f", 0.1389, 0.4448, 0.2481], ["C", "4c", 0.25, 0.25, 0], ["C", "8f", 0.0789, 0.2633, 0.4999]], "relaxed_in": "r²SCAN", "starting_structure": "a calculated one from the Open Quantum Materials Database"}, "values": {"sites": {"Sc1": {"Vzz_1e21_V_per_m2": 1.34, "asymmetry": 0.62, "isotope": "45Sc", "quadrupole_coupling_size_MHz": 7.13, "highest_NQR_line_MHz": 1.47}, "Sc2": {"Vzz_1e21_V_per_m2": 1.15, "asymmetry": 0.68, "isotope": "45Sc", "quadrupole_coupling_size_MHz": 6.12, "highest_NQR_line_MHz": 1.25}, "W": {"Vzz_1e21_V_per_m2": 11.9, "asymmetry": 0.79}, "Al1": {"Vzz_1e21_V_per_m2": -4.54, "asymmetry": 0.66, "Vzz_axis": "at 89° to its shortest bond (to Al)", "isotope": "27Al", "quadrupole_coupling_size_MHz": 16.1, "highest_NQR_line_MHz": 4.51}, "Al2": {"Vzz_1e21_V_per_m2": -4.49, "asymmetry": 0.62, "Vzz_axis": "at 88° to its shortest bond (to Al)", "isotope": "27Al", "quadrupole_coupling_size_MHz": 15.9, "highest_NQR_line_MHz": 4.48}, "C1": {"Vzz_1e21_V_per_m2": -1.06, "asymmetry": 0.58}, "C2": {"Vzz_1e21_V_per_m2": -0.64, "asymmetry": 0.9}}}, "ground_state": {"method": "r²SCAN", "program": "dft", "energy_above_hull_meV_per_atom": 0, "magnetic_order": "none"}, "notes_on_the_results": {"notes": ["By Löwdin's projections, Al1's p orbital along the axis of Vzz holds 1.04 electrons, and the two across it 0.70 each on average; Al2's p orbital along the axis of Vzz holds 1.04 electrons, and the two across it 0.69 each on average. These counts move charge from anions to cations, so they compare only between sites with like neighbours, and to about 0.03 electron. In our tests such counts followed large changes of a gradient, but not always those of about 10%.", "At Sc1, Sc2, W, C1 and C2, a coarser mesh of k-points may change the gradient by up to a quarter, or by 0.04 × 10²¹ V/m² where it is small.", "Where the asymmetry is near 1, Vzz's sign and axis say little."]}, "run_times": {"this_property": ["r²SCAN single point with electric field gradients, 2 runs (24 atoms): 10 s (243 k-points) and 36 s (576 k-points) on 16 vCPUs (AMD EPYC).", "r²SCAN single point (24 atoms, 243 k-points): 28 s on 16 vCPUs (Intel Xeon).", "Together these used 20 vCPU-minutes."]}}